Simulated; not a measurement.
{"formula": "C13H10CrO5", "space_group": "P-1", "property": "effective masses", "method": {"name": "r²SCAN+rVV10 without spin–orbit coupling or phonons, as the bare bands' conductivity masses, averaged over each edge's carriers at 300 K", "program": "The DFT code and BoltzTraP2 26.3.1"}, "notes": ["A carrier's mass is the harmonic mean over directions.", "The distance to the next band is the least at one k-point, among the states within 0.1 eV of the edge.", "A density-of-states mass gives the effective density of states at 300 K, and can lie under the conductivity mass where a band isn't parabolic.", "Values are capped at 50 mₑ. A heavier mass is only rough, and the interpolation's noise can make it far too light.", "Coordinates of k are in the reciprocal axes of the conventional cell.", "The remaining notes are on the crystal's structure and ground state.", "In a crystal of molecules, the gap in r²SCAN+rVV10 was typically 35 to 45% narrower than by G₀W₀ in our tests."], "values": {"electron_mass_mₑ": 20, "electron_masses_by_direction_mₑ": {"at 4° from a": 15, "at 18° from c": 17, "at 7° from the normal to the ac plane": "over 50"}, "electron_density_of_states_mass_mₑ": 13, "effective_density_of_conduction_states_at_300_K_per_cm3": 1.2e+21, "conduction_bottom_at": "zone-boundary point k = (0.5, 0, 0)", "distance_to_the_next_conduction_band_eV": 0.0, "hole_mass_mₑ": "over 50", "hole_masses_by_direction_mₑ": {"at 22° from [111]": 28, "at 12° from [01−1]": "over 50", "at 13° from a": "over 50"}, "hole_density_of_states_mass_mₑ": 16, "effective_density_of_valence_states_at_300_K_per_cm3": 1.6e+21, "valence_top_at": "zone-boundary point k = (0.5, 0, −0.5)", "distance_to_the_next_valence_band_eV": 0.04}, "structure": {"cell": {"a": 6.779, "b": 8.75, "c": 10.424, "alpha": 98.35, "beta": 102.56, "gamma": 103.2}, "sites": [["Cr", "2i", 0.2133, 0.3854, 0.2408], ["H", "2i", 0.0028, 0.1843, 0.5972], ["H", "2i", 0.0359, 0.262, 0.945], ["H", "2i", 0.0957, 0.9453, 0.6508], ["H", "2i", 0.2086, 0.8498, 0.3151], ["H", "2i", 0.3519, 0.7484, 0.569], ["H", "2i", 0.3723, 0.67, 0.7712], ["H", "2i", 0.4461, 0.9181, 0.0716], ["H", "2i", 0.422, 0.3719, 0.013], ["H", "2i", 0.4251, 0.1549, 0.4809], ["H", "2i", 0.5371, 0.0425, 0.377], ["C", "2i", 0.0025, 0.5249, 0.8052], ["C", "2i", 0.0226, 0.1525, 0.1176], ["C", "2i", 0.0346, 0.0217, 0.3192], ["C", "2i", 0.0849, 0.8902, 0.3486], ["C", "2i", 0.1271, 0.2406, 0.0356], ["C", "2i", 0.1398, 0.1206, 0.2376], ["C", "2i", 0.2026, 0.4217, 0.4158], ["C", "2i", 0.2096, 0.9062, 0.928], ["C", "2i", 0.3443, 0.3018, 0.0741], ["C", "2i", 0.3639, 0.184, 0.2754], ["C", "2i", 0.3958, 0.5843, 0.2672], ["C", "2i", 0.4606, 0.2757, 0.1949], ["C", "2i", 0.5006, 0.1574, 0.399], ["O", "2i", 0.1417, 0.4701, 0.8368], ["O", "2i", 0.1959, 0.4403, 0.5269], ["O", "2i", 0.2903, 0.863, 0.0391], ["O", "2i", 0.3159, 0.9897, 0.869], ["O", "2i", 0.5071, 0.7099, 0.2783]], "relaxed_in": "r²SCAN+rVV10", "starting_structure": "a measured one from the Crystallography Open Database"}, "ground_state": {"method": "r²SCAN+rVV10", "program": "dft", "energy_above_hull_meV_per_atom": 311, "magnetic_order": "none"}, "notes_on_the_results": {"notes": ["Electrons, whose edge lies at the zone-boundary point k = (0.5, 0, 0): 14.9 mₑ at 4° from a, 16.8 at 18° from c and 50 at 7° from the normal to the ac plane, with a harmonic mean of 20.5. Their density-of-states mass, with all bands and valleys, is 13.0 mₑ. At the edge's own wavevector, the next band lies 0.35 eV higher. Among the states within 0.1 eV of the edge, that vertical distance falls to zero.", "Holes, whose edge lies at the zone-boundary point k = (0.5, 0, −0.5): 28.4 mₑ at 22° from [111], 82 at 12° from [01−1] and 230 at 13° from a, with a harmonic mean of 58. Their density-of-states mass, with all bands and valleys, is 15.7 mₑ. At the edge's own wavevector, the next band lies 0.10 eV lower. Among the states within 0.1 eV of the edge, that vertical distance falls to about 0.04 eV.", "The remaining notes are on the crystal's structure and ground state.", "Its volume ends 9% smaller than in the measured structure from which it began. The calculation leaves out thermal and zero-point expansion."], "on_the_method": {"known_error": "We have no test on crystals of molecules or on bands as narrow as its electrons' and holes', whose masses depend strongly on the functional, and whose real carriers often hop as small polarons."}}, "run_times": {"this_property": ["r²SCAN+rVV10 single point with band energies, 5 runs (58 atoms, 16 k-points): from 12 s (bands at 50 k-points) to 2.5 min (bands at 320 k-points) on 16 vCPUs, summing to 5.8 min.", "BoltzTraP2, band interpolation and Boltzmann transport (58 atoms, 8 bands, 468 irreducible k-points): 9 s on 4 vCPUs (AMD EPYC).", "Together these used 94 vCPU-minutes."]}}